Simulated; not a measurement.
{"formula": "AcAg5S4", "space_group": "P-1", "property": "orbital make-up of the electronic states", "method": {"name": "r²SCAN, with Löwdin's projections of the states", "program": "our DFT code", "known_error": "In our tests on 61 crystals, our DFT code and VASP agreed within 0.05 eV on a centre and 1 point on a share nine times in ten, but another choice of orbitals often changes a share by 10 to 60% of itself, and typically moves a centre by 0.1 eV, or by 0.3 for an early metal's d and 0.7 for a metal's p."}, "notes": ["Our DFT code projects the states on free atoms' orbitals, made orthogonal by Löwdin's method, and our own script averages over energy, so counts and shares are approximate.", "A shell's centre is the mean energy of the middle 80% of its filled states, over all its element's atoms, and its marks are the means around their 10% and 90% points. Its count includes its share of the bonds, so a formally empty shell has one too.", "Energies are from the valence-band top, and states are counted down to −12 eV, or −17 for Ac 6d and S 3p. A shell may have gaps between its marks, so its centre is a mean and needn't be a level. Weight in a distant band can pull a mark far out, and the centre too.", "The shares of the highest filled and the lowest empty state are means over any states that are degenerate with them. Those within 0.3 eV can differ, since a flatter band nearby can outweigh that state.", "The d shell of Ac is wide enough to take in part of the neighbours' states, so its weight in the filled states can be too high.", "The f shell of Ac is empty in the free atom, so its count is mixed in from other states, and its weight in the filled states depends much on the projection.", "The values leave out spin–orbit coupling.", "The remaining notes are on the crystal's structure and ground state.", "r²SCAN puts Cu's and Ag's filled d levels too high, so such a compound's gap is typically 0.6 to 1.1 eV too narrow, and can close."], "caution": "Some of these results are doubtful; see the notes after them.", "structure": {"cell": {"a": 4.546, "b": 7.753, "c": 8.073, "alpha": 116.48, "beta": 104.63, "gamma": 93.24}, "sites": [["Ag", "1a", 0, 0, 0], ["Ag", "2i", 0.1906, 0.4437, 0.8706], ["Ag", "2i", 0.3778, 0.0144, 0.7366], ["Ac", "1h", 0.5, 0.5, 0.5], ["S", "2i", 0.138, 0.7391, 0.75], ["S", "2i", 0.384, 0.7079, 0.2677]], "relaxed_in": "r²SCAN", "starting_structure": "a calculated one from the Alexandria database"}, "values": {"filled_shells": {"Ag 4d": {"electrons_per_atom": 9.8, "centre_eV": -3.81, "lower_mark_eV": -5.1, "upper_mark_eV": -2.3}, "Ac 6d": {"electrons_per_atom": 1.8, "centre_eV": null, "lower_mark_eV": null, "upper_mark_eV": -1.6}, "Ac 5f": {"electrons_per_atom": 0.5, "centre_eV": -2.42, "lower_mark_eV": -5.0, "upper_mark_eV": -0.9}, "S 3p": {"electrons_per_atom": 4.8, "centre_eV": -3.04, "lower_mark_eV": -5.5, "upper_mark_eV": -1.0}}, "shares_within_0.3_eV_of_the_valence_band_top_percent": {"S 3p": 59, "Ag 4d": 34, "Ac 6d": 2, "Ac 5f": 1, "the rest": 4}, "shares_within_0.3_eV_of_the_conduction_band_bottom_percent": {"S 3p": 15, "Ag 4d": 9, "Ac 6d": 2, "the rest": 74}, "shares_of_the_highest_filled_state_percent": {"S 3p": 58, "Ag 4d": 37, "Ac 5f": 2, "the rest": 2}, "shares_of_the_lowest_empty_state_percent": {"S 3p": 11, "Ag 4d": 10, "Ac 6d": 3, "the rest": 77}}, "ground_state": {"method": "r²SCAN", "program": "our DFT code", "energy_above_hull_meV_per_atom": 66, "magnetic_order": "none"}, "notes_on_the_results": {"notes": ["Part of Ac 6d lies far down, among the s bands, which pull its lower mark down to −13.0 eV, and can pull its centre too, which comes out at −4.69 eV, so neither is given as a value.", "The rest of the states lies in shells that aren't named, such as most elements' outer s, or in no orbital, as between the atoms. At the conduction-band bottom it is so large that the named shells are a poor description. Most metals' empty p shells aren't projected on, so their neighbours' counts and shares take in part of that weight."]}, "run_times": {"this_property": ["Our DFT code, r²SCAN single point with density of states (10 atoms, 96 k-points, 832-point k-mesh for the density of states): 59 s on 16 vCPUs (Intel Xeon)."]}}